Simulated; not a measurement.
{"material": "IrO₂ on β-Ga₂O₃(100)", "family": "contacts to zinc oxide and gallium oxide", "design": {"semiconductor": "beta-Ga2O3", "face": "(100)", "contact": "IrO2"}, "name": "IrO₂ on β-Ga₂O₃(100)", "semiconductor": "beta-Ga2O3", "semiconductor_face": "(100)", "contact": "IrO2", "contact_structure": "rutile type", "contact_space_group": "P4_2/mnm", "spin": "none, so any magnetic order is left out", "terminating_element": null, "segregated_element": null, "method": "Periodic cells of alternating semiconductor and contact, each with two interfaces and its own orientation of the contact, which takes the strain. The learned potential PET-MAD chose each cell's endings and arrangement. The DFT code then relaxed all but the semiconductor's middle in r²SCAN (PAW, 480 eV). A barrier joins r²SCAN's Fermi level to the bulk's HSE06 band edges through the electrostatic potential in that middle. It and the interface energy are means of the cell's two interfaces. The interface energy is against the bulk semiconductor and the strained contact, whose strain energy is the learned potential's, at the chemical potentials given, and against the pure element for any added atoms. A relaxation has settled once its forces are under 0.12 eV/Å and the next step promises under 0.03 eV, or once they are under 0.35 eV/Å and two steps have gained under 0.03 eV.", "check_against_measurements": {"summary": "This method failed its comparison with measurements on such contacts. Against published electron barriers of 28 contacts on ZnO and β-Ga₂O₃, it was 0.57 eV off (root mean square), and 0.28 eV too low on average. The difference between two contacts was 0.75 eV off, which is worse than the 0.25 eV of predicting none, as it makes barriers vary with the metal far more than measured ones do. Compounds and interface energies are unchecked. That comparison came before the search was made to favour stoichiometric faces, and a rerun of most of its cases was still worse than predicting none. The calculated gaps of ZnO and β-Ga₂O₃ are only 2.50 and 4.19 eV, against a measured 3.35 (as quoted in Allen's thesis, University of Canterbury, 2008) and 4.88 (as quoted by Mock et al., Physical Review B 96, 245205, 2017), so hole barriers are probably too low. So these values are this method's, and aren't known to be a real contact's.", "properties": {}}, "notes": ["every interface is clean and at 0 K; the search lets the outer 3 to 4 Å of each crystal mix, which for a reactive metal can take up most or all of the contact, as that may be only 11 Å thick", "the search is short and can miss the lowest arrangement, and the barriers have no image lowering or band bending", "the k-mesh is shifted to leave out the zone's centre, so states at a band's very edge aren't sampled; a negative barrier means that the Fermi level lies in the band, and its size is rough"], "caution": "Some of these results are doubtful; see the notes after them.", "electron_barrier_eV": 1.76, "hole_barrier_eV": 2.43, "hse06_band_gap_eV": 4.19, "interface_energy_J_per_m2": 1.56, "values_are": "means over the cells", "cells_without_a_result": 0, "barrier_standard_error_eV": 0.35, "barrier_standard_error_is": "from the difference between a cell's two interfaces", "chemical_potentials_against_the_elements_eV": {"Ga": -4.15, "O": -0.71, "Ir": -1.42}, "cells": [{"contact_face": "(101)", "contact_strains_percent": [5.8, 1.6], "area_angstrom2": 52.9, "formula": "Ga47Ir20O111", "electron_barrier_eV": 1.47, "hole_barrier_eV": 2.71, "interface_energy_J_per_m2": 1.56, "rough_electron_barriers_at_the_semiconductors_upper_and_lower_faces_from_the_field_in_its_middle_eV": [0.77, 2.18], "k_mesh": [6, 4, 1], "largest_force_eV_per_angstrom": 0.086, "relaxation_settled": true, "thickest_mixed_layer_angstrom": 0.0, "contact_atoms": 63, "contact_atoms_over_3.6_angstrom_from_the_semiconductors": 37, "structure_from_the_learned_potential": {"lattice_angstrom": [[0.0, 5.808, 0.0], [-9.115, 0.0, 0.0], [-0.18, 0.496, 36.304]], "species": ["O", "O", "O", "O", "Ir", "Ir", "Ir", "Ir", "O", "O", "O", "O", "O", "O", "O", "O", "Ga", "Ga", "Ga", "Ga", "Ga", "O", "O", "O", "O", "O", "O", "O", "Ga", "Ga", "Ga", "Ga", "Ga", "Ga", "O", "O", "O", "O", "O", "O", "O", "O", "O", "O", "O", "O", "Ga", "Ga", "Ga", "Ga", "Ga", "Ga", "O", "O", "O", "O", "O", "O", "Ga", "Ga", "Ga", "Ga", "Ga", "Ga", "O", "O", "O", "O", "O", "O", "O", "O", "O", "O", "O", "O", "Ga", "Ga", "Ga", "Ga", "Ga", "Ga", "O", "O", "O", "O", "O", "O", "Ga", "Ga", "Ga", "Ga", "Ga", "Ga", "O", "O", "O", "O", "O", "O", "O", "O", "O", "O", "O", "O", "Ga", "Ga", "Ga", "Ga", "Ga", "Ga", "O", "O", "O", "O", "O", "O", "Ga", "Ga", "Ga", "Ga", "O", "O", "Ga", "Ga", "O", "O", "O", "O", "O", "O", "O", "O", "Ir", "Ir", "Ir", "Ir", "O", "O", "O", "O", "O", "O", "O", "O", "Ir", "Ir", "Ir", "Ir", "O", "O", "O", "O", "O", "O", "O", "O", "Ir", "Ir", "Ir", "Ir", "O", "O", "O", "O", "O", "O", "O", "O", "Ir", "Ir", "Ir", "Ir", "O", "O", "O", "O"], "cartesian_positions_angstrom": [[-8.004, 2.549, -13.798], [-3.46, 2.582, -13.727], [-8.419, 5.442, -13.724], [-3.882, 5.487, -13.707], [-0.208, 1.287, -13.001], [-2.506, 4.235, -12.969], [-4.912, 1.311, -12.99], [-7.027, 4.17, -12.985], [-1.056, 3.013, -12.361], [-5.806, 2.878, -12.33], [-1.464, -0.033, -12.049], [-6.062, 5.734, -12.181], [-8.258, 1.422, -11.288], [-4.141, 1.262, -11.161], [-7.93, 4.289, -11.189], [-3.532, 4.271, -11.171], [-9.112, 2.951, -10.65], [-3.34, 2.66, -10.348], [-4.531, 5.553, -10.158], [-7.594, 0.035, -10.218], [-1.544, 0.25, -10.12], [-1.617, 2.071, -10.194], [-6.07, -0.034, -9.18], [-0.008, -0.008, -9.102], [-3.05, 0.021, -9.024], [-6.005, 2.885, -8.845], [-9.018, 3.07, -8.789], [-3.194, 3.068, -8.586], [-1.5, 2.935, -7.851], [-7.482, 2.987, -7.831], [-4.709, 2.982, -7.602], [0.003, 5.75, -7.091], [-6.096, 0.007, -7.058], [-3.026, 5.738, -7.056], [-1.502, 4.548, -6.958], [-7.568, 4.598, -6.947], [-1.502, 1.337, -6.912], [-7.589, 1.357, -6.899], [-4.604, 4.631, -6.851], [-4.578, 1.32, -6.823], [-3.012, 0.164, -5.041], [-0.004, 0.163, -5.052], [-6.102, 0.181, -5.005], [-3.038, 2.77, -4.931], [0.0, 2.77, -4.931], [-6.076, 2.77, -4.931], [-1.519, 1.561, -4.864], [-7.596, 1.561, -4.864], [-4.557, 1.561, -4.864], [-3.038, 4.38, -4.054], [0.0, 4.38, -4.054], [-6.076, 4.38, -4.054], [-1.519, 4.423, -3.02], [-7.596, 4.423, -3.02], [-4.557, 4.423, -3.02], [-1.519, 1.426, -2.931], [-7.596, 1.426, -2.931], [-4.557, 1.426, -2.931], [0.0, 1.469, -1.897], [-6.076, 1.469, -1.897], [-3.038, 1.469, -1.897], [-1.519, 4.288, -1.087], [-7.596, 4.288, -1.087], [-4.557, 4.288, -1.087], [0.0, 3.079, -1.02], [-6.076, 3.079, -1.02], [-3.038, 3.079, -1.02], [0.0, 5.69, -0.913], [-6.076, 5.69, -0.913], [-3.038, 5.69, -0.913], [-1.519, 4.504, 0.913], [-7.596, 4.504, 0.913], [-4.557, 4.504, 0.913], [-1.519, 1.308, 1.02], [-7.596, 1.308, 1.02], [-4.557, 1.308, 1.02], [0.0, 0.099, 1.087], [-6.076, 0.099, 1.087], [-3.038, 0.099, 1.087], [-1.519, 2.918, 1.897], [-7.596, 2.918, 1.897], [-4.557, 2.918, 1.897], [0.0, 2.961, 2.931], [-6.076, 2.961, 2.931], [-3.038, 2.961, 2.931], [0.0, 5.772, 3.02], [-6.076, 5.772, 3.02], [-3.038, 5.772, 3.02], [-7.596, 0.006, 4.054], [-4.557, 0.006, 4.054], [-1.519, 0.006, 4.054], [0.0, 2.826, 4.864], [-6.076, 2.826, 4.864], [-3.038, 2.826, 4.864], [-7.596, 1.616, 4.931], [-4.557, 1.616, 4.931], [-1.519, 1.616, 4.931], [-7.582, 4.23, 5.057], [-4.57, 4.226, 5.055], [-1.52, 4.233, 5.072], [-3.079, 3.039, 6.866], [-9.059, 3.051, 6.879], [-6.096, 3.028, 6.9], [-9.076, 5.639, 6.944], [-6.065, 5.624, 6.995], [-3.089, 5.605, 6.996], [-1.507, 4.455, 7.045], [-4.58, 4.393, 7.071], [-7.587, 4.431, 7.087], [-3.102, 1.435, 7.772], [-9.062, 1.446, 7.783], [-6.08, 1.43, 7.827], [-1.528, 1.472, 8.671], [-4.592, 1.563, 8.898], [-7.566, 1.378, 8.902], [-1.478, 4.309, 8.944], [-4.602, 4.264, 9.081], [-7.568, 4.389, 9.129], [-3.0, 4.402, 9.982], [-6.063, 4.332, 10.212], [-0.017, 4.263, 10.124], [-1.546, 1.445, 10.526], [-3.013, 0.28, 10.624], [-0.048, 2.544, 10.683], [-4.511, 1.442, 10.782], [-7.635, 1.425, 10.794], [-2.725, 2.888, 11.05], [-0.375, 5.841, 11.07], [-5.944, 0.13, 11.19], [-6.232, 2.754, 11.229], [-8.374, 4.273, 12.474], [-4.17, 4.304, 12.511], [-3.967, 1.486, 12.593], [-7.98, 1.262, 12.641], [-2.881, 3.032, 13.168], [-0.261, 5.808, 13.174], [-7.212, 2.977, 13.279], [-5.051, 0.04, 13.29], [-1.348, 1.712, 13.841], [-1.789, 4.618, 13.855], [-6.334, 4.588, 14.051], [-5.946, 1.695, 14.094], [-8.146, 3.162, 14.991], [-4.133, 0.23, 15.017], [-3.54, 3.15, 15.021], [-8.735, 0.192, 15.034], [-0.46, 1.939, 15.682], [-2.677, 4.853, 15.706], [-7.268, 4.836, 15.775], [-4.977, 1.939, 15.776], [-6.378, 0.717, 16.52], [-1.845, 0.747, 16.458], [-5.854, 3.629, 16.514], [-1.289, 3.645, 16.454], [-3.561, 5.069, 17.501], [-8.159, 5.062, 17.527], [-4.072, 2.169, 17.53], [-8.68, 2.154, 17.485], [-7.272, 0.944, 18.266], [-2.691, 0.945, 18.265], [-4.962, 3.854, 18.271], [-0.435, 3.842, 18.255], [-6.375, 2.635, 19.002], [-1.816, 2.624, 19.027], [-5.86, 5.535, 19.021], [-1.309, 5.527, 19.017], [-3.569, 1.158, 20.044], [-8.162, 1.163, 20.028], [-4.08, 4.07, 20.044], [-8.668, 4.064, 20.023], [-7.274, 2.845, 20.764], [-2.708, 2.842, 20.813], [-4.963, 5.753, 20.796], [-0.422, 5.745, 20.797], [-6.373, 4.53, 21.528], [-1.834, 4.548, 21.55], [-5.883, 1.628, 21.516], [-1.343, 1.594, 21.573]]}, "structure_relaxed_in_r2scan": {"lattice_angstrom": [[0.0, 5.808, 0.0], [-9.115, 0.0, 0.0], [-0.186, 0.523, 36.236]], "species": ["O", "O", "O", "O", "Ir", "Ir", "Ir", "Ir", "O", "O", "O", "O", "O", "O", "O", "O", "Ga", "Ga", "Ga", "Ga", "Ga", "O", "O", "O", "O", "O", "O", "O", "Ga", "Ga", "Ga", "Ga", "Ga", "Ga", "O", "O", "O", "O", "O", "O", "O", "O", "O", "O", "O", "O", "Ga", "Ga", "Ga", "Ga", "Ga", "Ga", "O", "O", "O", "O", "O", "O", "Ga", "Ga", "Ga", "Ga", "Ga", "Ga", "O", "O", "O", "O", "O", "O", "O", "O", "O", "O", "O", "O", "Ga", "Ga", "Ga", "Ga", "Ga", "Ga", "O", "O", "O", "O", "O", "O", "Ga", "Ga", "Ga", "Ga", "Ga", "Ga", "O", "O", "O", "O", "O", "O", "O", "O", "O", "O", "O", "O", "Ga", "Ga", "Ga", "Ga", "Ga", "Ga", "O", "O", "O", "O", "O", "O", "Ga", "Ga", "Ga", "Ga", "O", "O", "Ga", "Ga", "O", "O", "O", "O", "O", "O", "O", "O", "Ir", "Ir", "Ir", "Ir", "O", "O", "O", "O", "O", "O", "O", "O", "Ir", "Ir", "Ir", "Ir", "O", "O", "O", "O", "O", "O", "O", "O", "Ir", "Ir", "Ir", "Ir", "O", "O", "O", "O", "O", "O", "O", "O", "Ir", "Ir", "Ir", "Ir", "O", "O", "O", "O"], "cartesian_positions_angstrom": [[-7.976, 2.532, -13.774], [-3.451, 2.573, -13.698], [-8.418, 5.435, -13.711], [-3.893, 5.477, -13.691], [-0.199, 1.285, -12.995], [-2.505, 4.229, -12.953], [-4.917, 1.302, -12.974], [-7.014, 4.157, -12.974], [-1.043, 3.016, -12.352], [-5.794, 2.884, -12.297], [-1.474, -0.018, -12.06], [-6.088, 5.739, -12.192], [-8.259, 1.429, -11.272], [-4.138, 1.269, -11.143], [-7.935, 4.292, -11.187], [-3.536, 4.29, -11.162], [-9.109, 2.956, -10.642], [-3.358, 2.678, -10.343], [-4.518, 5.572, -10.134], [-7.591, 0.034, -10.22], [-1.546, 0.269, -10.117], [-1.629, 2.089, -10.193], [-6.069, -0.03, -9.172], [-0.013, -0.01, -9.103], [-3.04, 0.029, -9.006], [-6.005, 2.894, -8.845], [-9.017, 3.056, -8.781], [-3.198, 3.066, -8.575], [-1.502, 2.934, -7.852], [-7.48, 2.988, -7.826], [-4.714, 2.985, -7.596], [0.0, 5.751, -7.092], [-6.095, 0.005, -7.055], [-3.023, 5.738, -7.049], [-1.501, 4.548, -6.957], [-7.571, 4.6, -6.946], [-1.502, 1.335, -6.905], [-7.589, 1.355, -6.895], [-4.603, 4.632, -6.84], [-4.58, 1.32, -6.819], [-3.012, 0.17, -5.027], [-0.003, 0.168, -5.04], [-6.102, 0.186, -4.993], [-3.038, 2.77, -4.931], [0.0, 2.77, -4.931], [-6.076, 2.77, -4.931], [-1.519, 1.561, -4.864], [-7.596, 1.561, -4.864], [-4.557, 1.561, -4.864], [-3.038, 4.38, -4.054], [0.0, 4.38, -4.054], [-6.076, 4.38, -4.054], [-1.519, 4.423, -3.02], [-7.596, 4.423, -3.02], [-4.557, 4.423, -3.02], [-1.519, 1.426, -2.931], [-7.596, 1.426, -2.931], [-4.557, 1.426, -2.931], [0.0, 1.469, -1.897], [-6.076, 1.469, -1.897], [-3.038, 1.469, -1.897], [-1.519, 4.288, -1.087], [-7.596, 4.288, -1.087], [-4.557, 4.288, -1.087], [0.0, 3.079, -1.02], [-6.076, 3.079, -1.02], [-3.038, 3.079, -1.02], [0.0, 5.69, -0.913], [-6.076, 5.69, -0.913], [-3.038, 5.69, -0.913], [-1.519, 4.504, 0.913], [-7.596, 4.504, 0.913], [-4.557, 4.504, 0.913], [-1.519, 1.308, 1.02], [-7.596, 1.308, 1.02], [-4.557, 1.308, 1.02], [0.0, 0.099, 1.087], [-6.076, 0.099, 1.087], [-3.038, 0.099, 1.087], [-1.519, 2.918, 1.897], [-7.596, 2.918, 1.897], [-4.557, 2.918, 1.897], [0.0, 2.961, 2.931], [-6.076, 2.961, 2.931], [-3.038, 2.961, 2.931], [0.0, 5.772, 3.02], [-6.076, 5.772, 3.02], [-3.038, 5.772, 3.02], [-7.596, 0.006, 4.054], [-4.557, 0.006, 4.054], [-1.519, 0.006, 4.054], [0.0, 2.826, 4.864], [-6.076, 2.826, 4.864], [-3.038, 2.826, 4.864], [-7.596, 1.616, 4.931], [-4.557, 1.616, 4.931], [-1.519, 1.616, 4.931], [-7.582, 4.226, 5.047], [-4.57, 4.221, 5.045], [-1.519, 4.229, 5.063], [-3.077, 3.038, 6.864], [-9.061, 3.049, 6.875], [-6.092, 3.026, 6.895], [-9.074, 5.636, 6.948], [-6.062, 5.624, 6.992], [-3.085, 5.61, 6.982], [-1.506, 4.454, 7.043], [-4.574, 4.394, 7.07], [-7.582, 4.428, 7.084], [-3.098, 1.432, 7.782], [-9.065, 1.445, 7.793], [-6.08, 1.429, 7.834], [-1.528, 1.472, 8.68], [-4.591, 1.556, 8.901], [-7.567, 1.375, 8.904], [-1.482, 4.314, 8.935], [-4.597, 4.278, 9.07], [-7.557, 4.372, 9.108], [-2.998, 4.402, 9.986], [-6.059, 4.327, 10.204], [-0.014, 4.264, 10.098], [-1.537, 1.446, 10.544], [-3.006, 0.28, 10.618], [-0.041, 2.553, 10.668], [-4.505, 1.441, 10.794], [-7.641, 1.415, 10.806], [-2.736, 2.881, 11.036], [-0.335, 5.849, 11.036], [-5.959, 0.127, 11.192], [-6.216, 2.752, 11.231], [-8.394, 4.262, 12.506], [-4.17, 4.318, 12.521], [-3.949, 1.473, 12.599], [-7.992, 1.285, 12.652], [-2.896, 3.036, 13.17], [-0.257, 5.81, 13.177], [-7.213, 2.98, 13.295], [-5.053, 0.045, 13.302], [-1.348, 1.702, 13.856], [-1.792, 4.61, 13.861], [-6.34, 4.589, 14.053], [-5.938, 1.693, 14.084], [-8.152, 3.165, 15.007], [-4.118, 0.25, 15.022], [-3.544, 3.166, 15.034], [-8.744, 0.207, 15.045], [-0.471, 1.934, 15.687], [-2.673, 4.851, 15.707], [-7.273, 4.842, 15.776], [-4.983, 1.943, 15.776], [-6.384, 0.718, 16.502], [-1.84, 0.736, 16.451], [-5.86, 3.629, 16.5], [-1.3, 3.634, 16.445], [-3.561, 5.071, 17.498], [-8.162, 5.07, 17.528], [-4.078, 2.179, 17.53], [-8.689, 2.156, 17.486], [-7.279, 0.947, 18.247], [-2.696, 0.948, 18.246], [-4.965, 3.857, 18.252], [-0.441, 3.843, 18.236], [-6.383, 2.633, 18.964], [-1.822, 2.622, 18.996], [-5.862, 5.536, 18.985], [-1.317, 5.524, 18.986], [-3.579, 1.171, 20.024], [-8.169, 1.172, 20.008], [-4.08, 4.084, 20.024], [-8.669, 4.071, 20.006], [-7.27, 2.845, 20.723], [-2.709, 2.846, 20.781], [-4.972, 5.754, 20.759], [-0.433, 5.741, 20.766], [-6.37, 4.517, 21.469], [-1.825, 4.535, 21.503], [-5.892, 1.619, 21.455], [-1.348, 1.595, 21.521]]}}, {"contact_face": "(101)", "contact_strains_percent": [5.8, 1.6], "area_angstrom2": 52.9, "formula": "Ga46Ir20O110", "electron_barrier_eV": 2.04, "hole_barrier_eV": 2.15, "interface_energy_J_per_m2": 1.56, "k_mesh": [6, 4, 1], "largest_force_eV_per_angstrom": 0.077, "relaxation_settled": true, "thickest_mixed_layer_angstrom": 0.0, "contact_atoms": 59, "contact_atoms_over_3.6_angstrom_from_the_semiconductors": 33, "structure_from_the_learned_potential": {"lattice_angstrom": [[0.0, 5.808, 0.0], [-9.115, 0.0, 0.0], [-2.277, 2.187, 36.116]], "species": ["Ir", "Ir", "Ir", "Ir", "O", "O", "O", "O", "O", "O", "O", "O", "Ir", "Ir", "Ir", "Ir", "O", "O", "O", "O", "O", "O", "O", "O", "Ga", "Ga", "Ga", "Ga", "Ga", "O", "O", "O", "O", "O", "O", "O", "Ga", "Ga", "Ga", "Ga", "Ga", "Ga", "O", "O", "O", "O", "O", "O", "O", "O", "O", "O", "O", "O", "Ga", "Ga", "Ga", "Ga", "Ga", "Ga", "O", "O", "O", "O", "O", "O", "Ga", "Ga", "Ga", "Ga", "Ga", "Ga", "O", "O", "O", "O", "O", "O", "O", "O", "O", "O", "O", "O", "Ga", "Ga", "Ga", "Ga", "Ga", "Ga", "O", "O", "O", "O", "O", "O", "Ga", "Ga", "Ga", "Ga", "Ga", "Ga", "O", "O", "O", "O", "O", "O", "O", "O", "O", "O", "O", "O", "Ga", "Ga", "Ga", "Ga", "Ga", "Ga", "O", "O", "O", "O", "O", "O", "O", "Ga", "Ga", "Ga", "Ga", "Ga", "O", "O", "O", "O", "O", "O", "O", "O", "Ir", "Ir", "Ir", "Ir", "O", "O", "O", "O", "O", "O", "O", "O", "Ir", "Ir", "Ir", "Ir", "O", "O", "O", "O", "O", "O", "O", "O", "Ir", "Ir", "Ir", "Ir", "O", "O", "O", "O", "O", "O", "O", "O"], "cartesian_positions_angstrom": [[-8.113, 3.56, -15.558], [-1.301, 0.649, -15.525], [-3.559, 3.556, -15.508], [-5.85, 0.655, -15.523], [-0.384, 4.777, -14.802], [-4.441, 1.855, -14.77], [0.101, 1.877, -14.792], [-4.926, 4.807, -14.747], [-7.2, 3.356, -13.815], [-2.623, 3.32, -13.743], [-2.206, 0.413, -13.726], [-6.788, 0.458, -13.74], [-5.877, 4.619, -13.014], [-3.578, 1.669, -12.99], [-1.17, 4.595, -13.0], [-8.174, 1.738, -13.003], [-5.026, 2.893, -12.377], [-0.281, 3.025, -12.341], [-4.622, 0.129, -12.068], [-0.028, 0.177, -12.193], [-6.94, 4.48, -11.295], [-7.264, 1.615, -11.214], [-1.936, 4.643, -11.165], [-2.55, 1.635, -11.199], [-6.082, 2.95, -10.667], [-2.747, 3.242, -10.367], [-1.545, 0.364, -10.176], [-7.599, 0.068, -10.232], [-4.534, 5.658, -10.135], [-4.466, 3.837, -10.212], [-0.009, 0.142, -9.193], [-6.067, 0.122, -9.124], [-3.031, 0.105, -9.046], [-0.076, 2.95, -8.869], [-6.164, 2.769, -8.809], [-2.888, 2.795, -8.611], [-4.576, 2.962, -7.869], [-7.703, 2.944, -7.865], [-1.377, 2.984, -7.628], [-6.081, -0.003, -7.117], [-9.097, -0.005, -7.08], [-3.052, -0.01, -7.078], [-7.598, 4.601, -7.06], [-4.575, 4.59, -7.049], [-1.501, 4.642, -6.909], [-4.571, 1.365, -6.883], [-7.62, 1.352, -6.875], [-1.478, 1.329, -6.815], [-3.063, 0.159, -5.048], [0.028, 0.161, -5.023], [-6.075, 0.152, -5.064], [-3.038, 2.77, -4.931], [0.0, 2.77, -4.931], [-6.076, 2.77, -4.931], [-1.519, 1.561, -4.864], [-7.596, 1.561, -4.864], [-4.557, 1.561, -4.864], [-3.038, 4.38, -4.054], [0.0, 4.38, -4.054], [-6.076, 4.38, -4.054], [-1.519, 4.423, -3.02], [-7.596, 4.423, -3.02], [-4.557, 4.423, -3.02], [-1.519, 1.426, -2.931], [-7.596, 1.426, -2.931], [-4.557, 1.426, -2.931], [0.0, 1.469, -1.897], [-6.076, 1.469, -1.897], [-3.038, 1.469, -1.897], [-1.519, 4.288, -1.087], [-7.596, 4.288, -1.087], [-4.557, 4.288, -1.087], [0.0, 3.079, -1.02], [-6.076, 3.079, -1.02], [-3.038, 3.079, -1.02], [0.0, 5.69, -0.913], [-6.076, 5.69, -0.913], [-3.038, 5.69, -0.913], [-1.519, 4.504, 0.913], [-7.596, 4.504, 0.913], [-4.557, 4.504, 0.913], [-1.519, 1.308, 1.02], [-7.596, 1.308, 1.02], [-4.557, 1.308, 1.02], [0.0, 0.099, 1.087], [-6.076, 0.099, 1.087], [-3.038, 0.099, 1.087], [-1.519, 2.918, 1.897], [-7.596, 2.918, 1.897], [-4.557, 2.918, 1.897], [0.0, 2.961, 2.931], [-6.076, 2.961, 2.931], [-3.038, 2.961, 2.931], [0.0, 5.772, 3.02], [-6.076, 5.772, 3.02], [-3.038, 5.772, 3.02], [-7.596, 0.006, 4.054], [-4.557, 0.006, 4.054], [-1.519, 0.006, 4.054], [0.0, 2.826, 4.864], [-6.076, 2.826, 4.864], [-3.038, 2.826, 4.864], [-7.596, 1.616, 4.931], [-4.557, 1.616, 4.931], [-1.519, 1.616, 4.931], [-7.621, 4.228, 5.049], [-4.53, 4.226, 5.023], [-1.519, 4.235, 5.066], [-6.034, 3.057, 6.816], [-3.062, 3.034, 6.876], [-0.013, 3.021, 6.884], [-6.059, 5.554, 6.91], [-0.019, 5.605, 7.05], [-3.042, 5.593, 7.062], [-7.61, 4.398, 7.078], [-4.541, 4.391, 7.079], [-1.525, 4.39, 7.117], [-5.932, 1.403, 7.631], [-3.146, 1.443, 7.867], [-0.018, 1.425, 7.871], [-7.444, 1.589, 8.611], [-1.606, 1.618, 8.811], [-4.631, 1.439, 8.872], [-7.589, 4.282, 9.046], [-1.511, 4.265, 9.124], [-4.568, 4.248, 9.193], [-9.024, 0.551, 10.214], [-9.092, 4.538, 10.135], [-3.043, 4.318, 10.231], [-6.103, 4.024, 10.177], [-7.305, 1.147, 10.369], [-1.528, 1.435, 10.668], [-7.111, 2.755, 11.199], [-6.497, 5.553, 11.165], [-2.715, 2.769, 11.211], [-2.386, 5.713, 11.294], [-4.588, 4.209, 12.188], [-0.063, 4.259, 12.068], [-4.846, 1.364, 12.339], [-0.476, 1.498, 12.377], [-3.62, 2.647, 13.001], [-5.73, 5.596, 12.997], [-8.137, 2.718, 12.988], [-1.323, 5.576, 13.013], [-2.232, 3.927, 13.736], [-6.762, 3.969, 13.725], [-7.182, 1.065, 13.74], [-2.648, 1.028, 13.811], [-0.37, 5.391, 14.744], [-4.456, 2.508, 14.79], [0.121, 2.533, 14.768], [-4.943, 5.414, 14.797], [-1.293, 3.733, 15.518], [-8.114, 0.828, 15.506], [-5.859, 3.732, 15.526], [-3.561, 0.826, 15.555], [-7.243, 4.958, 16.277], [-2.682, 4.95, 16.291], [-6.741, 2.052, 16.286], [-2.176, 2.058, 16.292], [-0.397, 3.522, 17.291], [-4.966, 3.508, 17.304], [0.103, 0.612, 17.283], [-4.465, 0.608, 17.318], [-5.854, 1.83, 18.066], [-1.284, 1.84, 18.051], [-8.122, 4.741, 18.052], [-3.574, 4.734, 18.06], [-7.241, 3.057, 18.816], [-2.682, 3.058, 18.815], [-6.742, 0.153, 18.83], [-2.178, 0.152, 18.796], [-0.39, 1.619, 19.817], [-4.968, 1.615, 19.839], [0.105, 4.516, 19.815], [-4.462, 4.516, 19.835]]}, "structure_relaxed_in_r2scan": {"lattice_angstrom": [[0.0, 5.808, 0.0], [-9.115, 0.0, 0.0], [-2.28, 2.163, 36.051]], "species": ["Ir", "Ir", "Ir", "Ir", "O", "O", "O", "O", "O", "O", "O", "O", "Ir", "Ir", "Ir", "Ir", "O", "O", "O", "O", "O", "O", "O", "O", "Ga", "Ga", "Ga", "Ga", "Ga", "O", "O", "O", "O", "O", "O", "O", "Ga", "Ga", "Ga", "Ga", "Ga", "Ga", "O", "O", "O", "O", "O", "O", "O", "O", "O", "O", "O", "O", "Ga", "Ga", "Ga", "Ga", "Ga", "Ga", "O", "O", "O", "O", "O", "O", "Ga", "Ga", "Ga", "Ga", "Ga", "Ga", "O", "O", "O", "O", "O", "O", "O", "O", "O", "O", "O", "O", "Ga", "Ga", "Ga", "Ga", "Ga", "Ga", "O", "O", "O", "O", "O", "O", "Ga", "Ga", "Ga", "Ga", "Ga", "Ga", "O", "O", "O", "O", "O", "O", "O", "O", "O", "O", "O", "O", "Ga", "Ga", "Ga", "Ga", "Ga", "Ga", "O", "O", "O", "O", "O", "O", "O", "Ga", "Ga", "Ga", "Ga", "Ga", "O", "O", "O", "O", "O", "O", "O", "O", "Ir", "Ir", "Ir", "Ir", "O", "O", "O", "O", "O", "O", "O", "O", "Ir", "Ir", "Ir", "Ir", "O", "O", "O", "O", "O", "O", "O", "O", "Ir", "Ir", "Ir", "Ir", "O", "O", "O", "O", "O", "O", "O", "O"], "cartesian_positions_angstrom": [[-8.118, 3.577, -15.541], [-1.297, 0.666, -15.506], [-3.562, 3.573, -15.484], [-5.844, 0.677, -15.498], [-0.379, 4.802, -14.81], [-4.448, 1.881, -14.763], [0.099, 1.906, -14.794], [-4.927, 4.824, -14.743], [-7.223, 3.365, -13.802], [-2.633, 3.324, -13.728], [-2.196, 0.418, -13.723], [-6.784, 0.459, -13.739], [-5.883, 4.615, -13.018], [-3.581, 1.669, -12.984], [-1.168, 4.598, -12.998], [-8.187, 1.741, -13.001], [-5.034, 2.886, -12.378], [-0.286, 3.017, -12.322], [-4.608, 0.108, -12.089], [-0.0, 0.165, -12.22], [-6.938, 4.473, -11.292], [-7.259, 1.608, -11.222], [-1.941, 4.638, -11.161], [-2.54, 1.621, -11.204], [-6.084, 2.943, -10.666], [-2.727, 3.226, -10.369], [-1.559, 0.346, -10.16], [-7.599, 0.067, -10.236], [-4.531, 5.638, -10.136], [-4.454, 3.819, -10.22], [-0.01, 0.137, -9.199], [-6.062, 0.128, -9.133], [-3.04, 0.1, -9.036], [-0.079, 2.942, -8.878], [-6.167, 2.778, -8.81], [-2.886, 2.797, -8.607], [-4.576, 2.962, -7.875], [-7.709, 2.944, -7.868], [-1.374, 2.982, -7.629], [-6.079, -0.001, -7.117], [-9.098, -0.004, -7.072], [-3.054, -0.012, -7.071], [-7.599, 4.604, -7.072], [-4.577, 4.588, -7.051], [-1.5, 4.64, -6.914], [-4.573, 1.364, -6.887], [-7.618, 1.352, -6.879], [-1.479, 1.326, -6.817], [-3.063, 0.163, -5.045], [0.028, 0.164, -5.019], [-6.078, 0.156, -5.061], [-3.038, 2.77, -4.931], [0.0, 2.77, -4.931], [-6.076, 2.77, -4.931], [-1.519, 1.561, -4.864], [-7.596, 1.561, -4.864], [-4.557, 1.561, -4.864], [-3.038, 4.38, -4.054], [0.0, 4.38, -4.054], [-6.076, 4.38, -4.054], [-1.519, 4.423, -3.02], [-7.596, 4.423, -3.02], [-4.557, 4.423, -3.02], [-1.519, 1.426, -2.931], [-7.596, 1.426, -2.931], [-4.557, 1.426, -2.931], [0.0, 1.469, -1.897], [-6.076, 1.469, -1.897], [-3.038, 1.469, -1.897], [-1.519, 4.288, -1.087], [-7.596, 4.288, -1.087], [-4.557, 4.288, -1.087], [0.0, 3.079, -1.02], [-6.076, 3.079, -1.02], [-3.038, 3.079, -1.02], [0.0, 5.69, -0.913], [-6.076, 5.69, -0.913], [-3.038, 5.69, -0.913], [-1.519, 4.504, 0.913], [-7.596, 4.504, 0.913], [-4.557, 4.504, 0.913], [-1.519, 1.308, 1.02], [-7.596, 1.308, 1.02], [-4.557, 1.308, 1.02], [0.0, 0.099, 1.087], [-6.076, 0.099, 1.087], [-3.038, 0.099, 1.087], [-1.519, 2.918, 1.897], [-7.596, 2.918, 1.897], [-4.557, 2.918, 1.897], [0.0, 2.961, 2.931], [-6.076, 2.961, 2.931], [-3.038, 2.961, 2.931], [0.0, 5.772, 3.02], [-6.076, 5.772, 3.02], [-3.038, 5.772, 3.02], [-7.596, 0.006, 4.054], [-4.557, 0.006, 4.054], [-1.519, 0.006, 4.054], [0.0, 2.826, 4.864], [-6.076, 2.826, 4.864], [-3.038, 2.826, 4.864], [-7.596, 1.616, 4.931], [-4.557, 1.616, 4.931], [-1.519, 1.616, 4.931], [-7.621, 4.224, 5.046], [-4.53, 4.222, 5.02], [-1.52, 4.231, 5.062], [-6.037, 3.06, 6.818], [-3.061, 3.035, 6.88], [-0.016, 3.023, 6.889], [-6.058, 5.555, 6.917], [-0.021, 5.607, 7.055], [-3.042, 5.591, 7.075], [-7.612, 4.399, 7.073], [-4.541, 4.39, 7.074], [-1.523, 4.388, 7.119], [-5.932, 1.405, 7.632], [-3.152, 1.443, 7.87], [-0.019, 1.426, 7.878], [-7.444, 1.59, 8.612], [-1.611, 1.609, 8.814], [-4.637, 1.444, 8.88], [-7.6, 4.289, 9.04], [-1.506, 4.26, 9.138], [-4.568, 4.252, 9.204], [-9.012, 0.57, 10.226], [-9.09, 4.559, 10.141], [-3.042, 4.32, 10.242], [-6.118, 4.045, 10.164], [-7.285, 1.165, 10.374], [-1.529, 1.445, 10.671], [-7.099, 2.769, 11.209], [-6.5, 5.56, 11.167], [-2.704, 2.779, 11.229], [-2.38, 5.722, 11.299], [-4.559, 4.225, 12.229], [-0.052, 4.281, 12.096], [-4.843, 1.371, 12.327], [-0.478, 1.504, 12.384], [-3.632, 2.648, 13.009], [-5.727, 5.6, 13.005], [-8.14, 2.721, 12.991], [-1.327, 5.584, 13.026], [-2.229, 3.929, 13.747], [-6.753, 3.971, 13.732], [-7.191, 1.068, 13.736], [-2.668, 1.025, 13.812], [-0.37, 5.377, 14.752], [-4.465, 2.482, 14.801], [0.109, 2.511, 14.772], [-4.94, 5.394, 14.818], [-1.288, 3.719, 15.506], [-8.116, 0.82, 15.494], [-5.856, 3.723, 15.518], [-3.567, 0.815, 15.551], [-7.234, 4.961, 16.255], [-2.675, 4.953, 16.27], [-6.745, 2.054, 16.26], [-2.179, 2.056, 16.263], [-0.396, 3.512, 17.282], [-4.97, 3.497, 17.297], [0.112, 0.605, 17.274], [-4.459, 0.598, 17.314], [-5.857, 1.823, 18.038], [-1.282, 1.832, 18.023], [-8.12, 4.734, 18.027], [-3.574, 4.725, 18.037], [-7.24, 3.055, 18.776], [-2.682, 3.053, 18.77], [-6.735, 0.149, 18.787], [-2.17, 0.147, 18.751], [-0.388, 1.602, 19.79], [-4.966, 1.599, 19.812], [0.103, 4.505, 19.793], [-4.468, 4.499, 19.81]]}}], "notes_on_the_results": {"known_limit": "This design's search didn't favour stoichiometric faces.", "notes": ["the chemical potentials given are in the middle of the range that the two crystals allow; the search could add or remove atoms at those, as if from a reservoir, and the interface energy includes what that gained; had the two crystals been their only source, with pure elements left over, the same cells would give about 1.6 J/m², or less if those elements reacted in turn", "the valence edge is the highest level on the k-mesh, without spin–orbit coupling, so the gap and the hole barrier may be a little over this method's converged values"]}, "run_times": ["structure search with the learned potential PET-MAD, 2 runs (176 to 178 atoms): 721 to 896 s each on 16 vCPUs (AMD EPYC).", "r²SCAN relaxation, 2 runs (176 to 178 atoms): 117 to 163 s each on 16 vCPUs (AMD EPYC).", "r²SCAN single point (178 atoms): 792 s on 16 vCPUs (AMD EPYC).", "r²SCAN single point (176 atoms): 377 s on 16 vCPUs (Intel Xeon)."]}